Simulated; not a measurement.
{"formula": "InN", "space_group": "P6_3mc", "property": "relaxed structure and ground state", "method": {"name": "LDA", "program": "dft", "in_general": "The crystal is relaxed with density functional theory in a plane-wave PAW code, using LDA, the local density approximation, with spin. DFT starts from a learned potential's guess (PET-MAD or PET-OMat) where that lies near the starting structure, and from the starting structure too where the guess goes far. A few collinear magnetic orders are tried wherever a moment survives, and the relaxation keeps the starting symmetry unless such an order lowers it. All this is at 0 K, for perfectly ordered crystals, without zero-point energy, spin–orbit coupling, a Hubbard U or long-range dispersion forces.", "caveats": ["Its PAW files were made for PBE, and in tests two programs' LDA formation energies typically differed by 0.01 eV per atom, and by 0.02 in oxides."]}, "structure": {"cell": {"a": 3.503, "c": 5.663}, "sites": [["In", "2b", "1/3", "2/3", 0], ["N", "2b", "1/3", "2/3", 0.3786]], "relaxed_in": "LDA", "starting_structure": "a measured one from the Crystallography Open Database", "before_relaxation": {"space_group": "P6_3mc", "cell": {"a": 3.533, "c": 5.693}, "sites": [["In", "2b", "1/3", "2/3", 0], ["N", "2b", "1/3", "2/3", 0.375]]}}, "values": {"volume_Å3_per_atom": 15.05, "density_g_per_cm3": 7.11, "formation_energy_eV_per_atom": -0.154, "band_gap_eV": 0.0, "magnetic_order": "none"}, "measured": ["Measured at an unlisted temperature: a = 3.533 Å and c = 5.693 Å (Juza and Hahn, Zeitschrift für anorganische und allgemeine Chemie, 1938; COD 1010169). Cells that old were often given in kX units, and so may be 0.2% too short. The relaxed volume is 2.2% smaller. In the measured cell, the relaxed fractional coordinates put every atom within 0.01 Å of its measured place."], "notes_on_the_results": {"notes": ["Relaxed InN: space group P6_3mc, 4 atoms in the primitive cell, 15.05 Å³ per atom, 7.11 g/cm³", "Neighbours: In has 4 N at 2.14 Å [InN₄ tetrahedron]. N has 4 In at 2.14 Å. The shortest In–In distance is 3.48 Å.", "Formation energy: −0.154 eV per atom, from tetragonal In (space group I4/mmm) and N₂ molecules.", "Magnetism: no moments survive from a start with parallel spins.", "Band gap (LDA): none, or under 0.05 eV, as the valence and conduction bands touch or nearly do. The density of states at the Fermi level, averaged over about 0.1 eV, is under 0.02 per eV per atom."]}, "run_times": {"this_calculation": ["LDA single point, 3 runs (4 atoms): from 1 s (700 k-points, light settings) to 9 s (700 k-points, spin-polarised, light settings) on 4 vCPUs (Intel Xeon), summing to 17 s.", "LDA relaxation, 2 runs (4 atoms, 5 steps): 9 s (847 k-points) and 27 s (4,332 k-points) on 4 vCPUs (Intel Xeon).", "LDA single point with band energies, 3 runs (4 atoms, 847 k-points): from 2 s (bands at 3 k-points) to 15 s (bands at 870 k-points) on 4 vCPUs (Intel Xeon), summing to 22 s.", "Together these used 5.0 vCPU-minutes."]}}